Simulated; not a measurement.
{"material": "amorphous Ti₆₁Al₃₉ oxide", "nominal_atomic_percent": {"Al": 13.9, "O": 64.35, "Ti": 21.75}, "how_its_cells_were_made": "The learned potential PET-MAD-S 1.6 cooled 6 melts of about 101 atoms (starting temperature 2800 to 3400 K) at 61 to 75 K/ps, with its pressure corrected to DFT's, to 45% of their starting temperature, and then to 300 K in a few ps. VASP, in r²SCAN+rVV10 without spin, then relaxed each glass's atoms and volume at 0 K. Springs kept the hot anions from pairing. So fast a quench leaves more disorder than a real glass has, and the composition may really crystallise or unmix.", "cell": "Number 1 of 6. One cell's values scatter about the glass's.", "atoms_in_the_cell": {"Al": 14, "O": 65, "Ti": 22}, "structure": {"method": "A learned potential's quench, last relaxed in r²SCAN+rVV10 by our DFT code.", "cubic_cell_side_angstrom": 10.254, "positions_angstrom": {"Al": [[8.38, 8.26, 8.23], [10.12, 6.94, 5.68], [2.45, 0.15, 9.16], [5.76, 4.26, 2.46], [3.26, 6.43, 1.71], [3.86, 7.56, 8.87], [2.83, 6.2, 6.6], [1.23, 3.62, 8.4], [0.23, 0.98, 2.52], [2.19, 7.96, 4.01], [4.39, 1.82, 9.72], [0.47, 9.93, 5.65], [4.38, 5.5, 4.52], [2.05, 3.0, 1.37]], "O": [[3.73, 3.1, 0.53], [7.97, 3.78, 9.32], [7.41, 2.92, 4.61], [8.65, 6.48, 4.82], [4.1, 8.18, 1.71], [7.28, 5.0, 3.21], [3.66, 4.67, 6.0], [7.79, 9.24, 0.99], [4.28, 1.16, 3.35], [2.12, 1.33, 2.23], [1.79, 6.99, 2.61], [1.69, 3.06, 6.75], [9.68, 7.47, 7.26], [1.18, 3.31, 10.11], [6.85, 6.78, 1.41], [6.09, 1.44, 10.14], [6.03, 5.46, 8.78], [5.03, 3.09, 8.42], [9.12, 4.81, 0.98], [0.44, 0.03, 7.37], [0.76, 8.29, 5.01], [3.68, 6.26, 10.2], [8.19, 6.81, 9.3], [9.83, 8.7, 9.38], [4.21, 1.82, 5.75], [8.57, 1.03, 2.93], [3.17, 1.5, 8.29], [6.32, 2.41, 2.38], [5.52, 0.43, 7.71], [2.66, 9.54, 3.45], [2.04, 6.91, 8.12], [3.22, 9.14, 8.21], [2.92, 4.36, 8.46], [7.67, 2.16, 7.14], [0.0, 4.94, 8.27], [9.97, 2.43, 8.47], [0.43, 0.96, 4.35], [5.9, 4.49, 0.72], [5.41, 8.25, 9.58], [8.79, 9.91, 5.54], [6.71, 0.68, 4.88], [5.03, 3.81, 4.09], [0.11, 2.64, 1.87], [9.56, 3.21, 5.66], [1.0, 0.54, 9.97], [4.42, 6.76, 7.4], [6.89, 8.37, 3.79], [7.09, 7.96, 6.96], [2.0, 4.76, 1.81], [7.77, 4.92, 6.6], [0.16, 9.59, 1.87], [4.49, 5.65, 2.72], [8.04, 10.01, 8.39], [2.19, 3.06, 4.13], [5.86, 6.15, 5.27], [2.34, 0.12, 5.77], [5.69, 10.08, 1.87], [1.14, 5.68, 5.87], [10.1, 4.71, 3.72], [9.31, 7.13, 2.42], [8.6, 1.45, 0.21], [4.96, 9.19, 5.68], [3.24, 6.9, 4.95], [0.5, 6.76, 0.38], [3.63, 0.34, 0.23]], "Ti": [[4.51, 4.6, 9.62], [9.5, 8.43, 0.99], [9.88, 0.47, 8.85], [8.55, 1.36, 4.74], [6.24, 6.3, 6.98], [7.42, 5.43, 10.19], [0.4, 5.63, 2.02], [5.95, 8.37, 0.98], [2.62, 1.22, 4.24], [8.37, 4.53, 4.73], [6.81, 9.15, 5.39], [3.77, 10.08, 2.03], [1.02, 3.91, 5.16], [9.58, 3.09, 0.24], [0.36, 6.71, 8.79], [7.17, 0.99, 1.46], [3.98, 10.22, 6.75], [3.64, 3.13, 7.09], [6.89, 1.18, 8.47], [5.62, 2.13, 4.24], [8.64, 3.62, 7.63], [7.69, 6.85, 3.18]]}}, "density": {"method": "The volume that VASP's r²SCAN+rVV10 gave after the learned potential's quench.", "known_error": "It was 4% from the measured density (root mean square) in 45 oxide glasses and dense films.", "g_per_cm3": 3.81}, "thermal_conductivity": {"method": "Calculated by the harmonic theory of Allen and Feldman, in r²SCAN+rVV10 without spin, by our plane-wave PAW DFT code. That relaxed the cell's atoms again at its volume, to 0.003 eV/Å, and found its force constants by perturbation theory, at 500 eV and Γ. They were interpolated to 4×4×4 wavevectors, with the long-ranged forces of the Born charges. A mode's diffusivity sums its couplings to the others by the heat flux, and we gave that sum's delta function a Gaussian's standard deviation of 1.3 meV, which is four spacings of the lower half of the modes. The modes have Bose–Einstein statistics, and the structure is frozen at every temperature. Anharmonicity, the long free paths of sound waves, any electrons' heat and a film's interfaces are left out.", "known_error": "It usually reads low, and it failed its check on films. For about 55 bulk oxide glasses at room temperature, it gave a median 0.8 of the measured value, and 0.65 to 1.1 for eight in ten. About a quarter of those were measured as diffusivities, which we multiplied by our own heat capacities. For 19 oxide and nitride films the median was 0.8 too, but that range was 0.5 to 1.6, and it predicted the changes between one laboratory's films no better than assuming none. In–Zn and In–Ga–Zn oxides read 0.45 to 0.75, and no oxide of Hf or Zr could be checked. Other temperatures are nearly unchecked, and the cold values can be much lower still, as Si₃N₄'s was at 100 K.", "at_300_k_w_per_m_k": 1.39, "along_x_y_and_z_at_300_k_w_per_m_k": [1.39, 1.37, 1.4], "by_temperature_w_per_m_k": {"100 K": 0.552, "150 K": 0.864, "200 K": 1.1, "250 K": 1.27, "300 K": 1.39, "400 K": 1.54, "500 K": 1.63, "600 K": 1.68}}, "dielectric_response": {"method": "Perturbation theory in r²SCAN+rVV10 by our DFT code, on a shifted 2×2×2 mesh, with the ions' part from the harmonic modes at Γ. One soft mode can dominate that part in a cell.", "known_error": "These weren't themselves checked against measurements. In 356 oxide cells both constants were a median 2% above those of a method in VASP, whose static constant erred by about 25% against measured oxides. That one was 1.6 to 1.8 times too high for five of nine films with much La or Zr, and only 0.4 to 0.6 of the four highest measured constants, those of Nb₂O₅, SrTa₂O₆, LaLuO₃ and a bismuth borate.", "electronic_dielectric_constant": 4.7, "static_dielectric_constant": 23.7, "mean_born_charges_e": {"Al": 3.26, "O": -2.36, "Ti": 4.91}}, "run_times": ["r²SCAN+rVV10 relaxation, perturbation theory with a field and Allen–Feldman sums in our DFT code (101 atoms): 464 s on 16 vCPUs (AMD EPYC)."]}